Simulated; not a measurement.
{"formula": "La2RhSn6", "space_group": "Amm2", "property": "Mössbauer parameters", "of": {"nucleus": "119Sn"}, "method": {"name": "r²SCAN", "program": "dft", "known_error": "In our tests its isomer shifts missed 27 measured ones by 0.12 mm/s on average, and its splittings were typically a quarter off, and too large for tin(II)."}, "notes": ["The parameters are for atoms at rest. Velocities are for the γ ray of 23.87 keV. The splitting has the sign of eQVzz, for the excited level's tabulated quadrupole moment Q of −132 mb (Stone, IAEA, INDC(NDS)-0833, 2021). A site's number counts its element's sites in the structure's order.", "The isomer shift is against CaSnO₃ or SnO₂, from the density at the nucleus by a straight line that is fitted to the measured shifts of 27 sites. How well it ranks similar crystals hasn't been tested.", "Spin–orbit coupling is left out, which can move the gradients at and beside Sn. In our tests it moved some heavy elements' by next to nothing, and Bi's in Bi₂Se₃ by over half."], "values": {"sites": {"Sn1": {"isomer_shift_mm_per_s": 1.9, "quadrupole_splitting_mm_per_s": -1.4, "Vzz_1e21_V_per_m2": 16.8, "asymmetry": 0.2, "Vzz_axis": "along b"}, "Sn2": {"isomer_shift_mm_per_s": 2.26, "quadrupole_splitting_mm_per_s": 1.36, "Vzz_1e21_V_per_m2": -15.4, "asymmetry": 0.63, "Vzz_axis": "along c (towards a neighbouring Sn)"}, "Sn3": {"isomer_shift_mm_per_s": 1.94, "quadrupole_splitting_mm_per_s": -1.51, "Vzz_1e21_V_per_m2": 18.2, "asymmetry": 0.1, "Vzz_axis": "along a"}, "Sn4": {"isomer_shift_mm_per_s": 2.25, "quadrupole_splitting_mm_per_s": 1.31, "Vzz_1e21_V_per_m2": -14.5, "asymmetry": 0.72, "Vzz_axis": "along c (towards a neighbouring Sn)"}, "Sn5": {"isomer_shift_mm_per_s": 1.86, "quadrupole_splitting_mm_per_s": -0.66, "Vzz_1e21_V_per_m2": 7.84, "asymmetry": 0.23, "Vzz_axis": "along b"}, "Sn6": {"isomer_shift_mm_per_s": 2.15, "quadrupole_splitting_mm_per_s": 1.25, "Vzz_1e21_V_per_m2": -15.0, "asymmetry": 0.06, "Vzz_axis": "along a"}}, "mean_isomer_shift_mm_per_s": 2.06}, "structure": {"cell": {"a": 4.528, "b": 4.47, "c": 24.382}, "sites": [["La", "2a", 0, 0, 0], ["La", "2a", 0, 0, 0.3343], ["Rh", "2b", 0.5, 0, 0.5548], ["Sn", "2a", 0, 0, 0.6111], ["Sn", "2a", 0, 0, 0.7289], ["Sn", "2b", 0.5, 0, 0.1122], ["Sn", "2b", 0.5, 0, 0.2305], ["Sn", "2b", 0.5, 0, 0.449], ["Sn", "2b", 0.5, 0, 0.8746]], "relaxed_in": "r²SCAN", "starting_structure": "a calculated one from the Alexandria database"}, "ground_state": {"method": "r²SCAN", "program": "dft", "energy_above_hull_meV_per_atom": 30, "magnetic_order": "none"}, "notes_on_the_results": {"notes": ["By Löwdin's projections, Sn1's valence shell holds 1.37 s and 2.62 p electrons, of which the p orbital along the axis of Vzz holds 0.80 electrons, and the two across it 0.91 each on average; Sn2's valence shell holds 1.47 s and 2.55 p electrons, of which the p orbital along the axis of Vzz holds 0.95 electrons, and the two across it 0.80 each on average; Sn3's valence shell holds 1.39 s and 2.58 p electrons, of which the p orbital along the axis of Vzz holds 0.78 electrons, and the two across it 0.90 each on average. These counts move charge from anions to cations, so they compare only between sites with like neighbours, and to about 0.03 electron. In our tests an imbalance of under 0.2 electron followed the gradient poorly. In a few test crystals an s electron was worth about +3.6 mm/s of shift, and a p electron −0.4."]}, "run_times": {"this_property": ["r²SCAN single point with electric field gradients, 2 runs (9 atoms): 24 s (800 k-points) and 69 s (1,600 k-points) on 16 vCPUs (AMD EPYC).", "r²SCAN single point (9 atoms, 432 k-points): 69 s on 4 vCPUs (AMD EPYC).", "Together these used 29 vCPU-minutes."]}}